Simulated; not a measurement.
{"material": "amorphous Zn₀.₇Zr₀.₃O₁.₃ on Si", "family": "amorphous insulators on silicon, germanium and other cubic channels", "design": {"channel": "Si", "host": "Zn", "guest": "Zr", "share": 0.3, "nitrogen": 0}, "what": "one periodic stack of amorphous Zn₀.₇Zr₀.₃O₁.₃ and Si(001), with two interfaces", "formula": "Zn42Zr18O94Si88", "method": "A stack is periodic, with two abrupt interfaces on Si(001), and has no native oxide, interlayer, hydrogen or fixed charge. The insulator has just enough extra anions to take the electrons of the faces' cut bonds. The insulator was melted and quenched between the faces by the learned potential PET-MAD, with every mass set to 25 u, under restraints that keep the channel whole, its back bonds free of anions, the anions apart and the film unpolarised. Then r²SCAN relaxed it for up to about eight steps at one k-point, with the channel's inner planes held, and lined up the two sides by the potentials at their atoms. The insulator's edges are medians over 6 cells of the glass alone, which PET-MAD quenched and r²SCAN relaxed. They are from PBE0 with 1/ε∞ of exact exchange, in one snapshot of PET-MAD's zero-point and 300 K vibrations. The channel's edges are HSE06's at r²SCAN's lattice, with the valence edge raised as spin–orbit coupling raises r²SCAN's. The code is our DFT code, but for the channel's lattice and spin–orbit shift and the glass's ε∞, which are VASP's.", "check_against_measurements": {"summary": "This method failed its check, against internal photoemission from one group on 12 channels and photoemission from seven groups on silicon. Between channels, a change in the insulator's conduction edge over the channel's valence edge was 0.68 eV off (root mean square), where 0.5 was allowed and predicting no change gives 0.70. A change of insulator was 0.69 eV off for electrons, against 0.64, and 0.87 for holes, against 0.92. Without silica, both were about twice as far off as predicting no change. Against internal photoemission, the conduction edges of insulators other than silica lay 0.5 eV too low on silicon, on average, and 0.5 eV too high on germanium. Barriers for holes were 0.7 eV too high on average, and Al₂O₃'s and HfO₂'s on silicon 0.9 to 2.3 eV too high. Nine of the alloy channels weren't compared, SiGe among them. The channel's gap, which the barrier for electrons subtracts, is unchecked, as are the density, the permittivity and the bonds.", "properties": {}}, "caveats": ["The potential feels no long-range field, and it sets where the ions near the interface end up, and so the interface's dipole. Melting eight pairs again in r²SCAN moved their mean barriers by up to 0.7 eV, and the standard errors leave that out.", "A stack has a gap if r²SCAN gives it over 0.3 eV at its one k-point. The others are averaged in, and the mean is unsound if they are the majority.", "By our own rule, a cell is partly crystallised if its cations' strongest Bragg peak is over half a perfect crystal's. Glassy ones have 0.15 to 0.4 of it, and some lie between.", "The hybrid's gaps of these glasses can miss those of real films by about 2 eV either way. Silica's is 9.9 eV against a measured 8.9 (Afanas'ev and Stesmans, 2000)."], "this_stack": {"electron_barrier_ev": 0.119, "hole_barrier_ev": 2.964, "r2scan_gap_at_one_k_point_ev": 0.878}, "mean_of_all_stacks": {"electron_barrier_ev": 0.128, "hole_barrier_ev": 2.956, "percent_with_a_gap": 80.0}, "partly_crystallised": false, "strongest_bragg_peak_of_the_cations": 0.149, "mean_atom_of_the_channel_faces": {"bonds_to_insulator_anions": 2.0, "bonds_to_insulator_cations": 0.0, "bonds_along_the_face": 0.0, "share_with_under_four_bonds": 0.0}, "largest_force_left_ev_angstrom": 0.134, "quench_ps": 14.7, "structure_from_learned_potential": {"lattice_angstrom": [[10.88, 0.0, 0.0], [0.0, 10.88, 0.0], [0.0, 0.0, 32.951]], "sites_fractional": [["Si", 0.9794, 0.9782, 0.4126], ["Si", 0.2662, 0.2842, 0.4145], ["Si", 0.0163, 0.5227, 0.4133], ["Si", 0.2247, 0.7338, 0.4165], ["Si", 0.513, 0.0191, 0.4099], ["Si", 0.7245, 0.2259, 0.4136], ["Si", 0.483, 0.4882, 0.416], ["Si", 0.7671, 0.7733, 0.4148], ["Si", 0.123, 0.3812, 0.3716], ["Si", 0.3682, 0.1322, 0.3733], ["Si", 0.1245, 0.8743, 0.3724], ["Si", 0.3753, 0.6314, 0.375], ["Si", 0.6222, 0.3764, 0.374], ["Si", 0.8742, 0.1261, 0.3728], ["Si", 0.6255, 0.8761, 0.3711], ["Si", 0.872, 0.6283, 0.3729], ["Si", 0.0002, 0.2505, 0.3314], ["Si", 0.2488, 0.0016, 0.3316], ["Si", 0.999, 0.7497, 0.3304], ["Si", 0.253, 0.5041, 0.3311], ["Si", 0.4989, 0.2517, 0.331], ["Si", 0.7512, 0.0011, 0.3301], ["Si", 0.4997, 0.75, 0.3312], ["Si", 0.749, 0.5, 0.332], ["Si", 0.125, 0.125, 0.2889], ["Si", 0.375, 0.375, 0.2889], ["Si", 0.125, 0.625, 0.2889], ["Si", 0.375, 0.875, 0.2889], ["Si", 0.625, 0.125, 0.2889], ["Si", 0.875, 0.375, 0.2889], ["Si", 0.625, 0.625, 0.2889], ["Si", 0.875, 0.875, 0.2889], ["Si", 0.0, 0.0, 0.2476], ["Si", 0.25, 0.25, 0.2476], ["Si", 0.0, 0.5, 0.2476], ["Si", 0.25, 0.75, 0.2476], ["Si", 0.5, 0.0, 0.2476], ["Si", 0.75, 0.25, 0.2476], ["Si", 0.5, 0.5, 0.2476], ["Si", 0.75, 0.75, 0.2476], ["Si", 0.125, 0.375, 0.2064], ["Si", 0.375, 0.125, 0.2064], ["Si", 0.125, 0.875, 0.2064], ["Si", 0.375, 0.625, 0.2064], ["Si", 0.625, 0.375, 0.2064], ["Si", 0.875, 0.125, 0.2064], ["Si", 0.625, 0.875, 0.2064], ["Si", 0.875, 0.625, 0.2064], ["Si", 0.0, 0.25, 0.1651], ["Si", 0.25, 0.0, 0.1651], ["Si", 0.0, 0.75, 0.1651], ["Si", 0.25, 0.5, 0.1651], ["Si", 0.5, 0.25, 0.1651], ["Si", 0.75, 0.0, 0.1651], ["Si", 0.5, 0.75, 0.1651], ["Si", 0.75, 0.5, 0.1651], ["Si", 0.125, 0.125, 0.1238], ["Si", 0.375, 0.375, 0.1238], ["Si", 0.125, 0.625, 0.1238], ["Si", 0.375, 0.875, 0.1238], ["Si", 0.625, 0.125, 0.1238], ["Si", 0.875, 0.375, 0.1238], ["Si", 0.625, 0.625, 0.1238], ["Si", 0.875, 0.875, 0.1238], ["Si", 0.9991, 0.0053, 0.0826], ["Si", 0.2488, 0.2484, 0.0803], ["Si", 0.0086, 0.4964, 0.0816], ["Si", 0.2507, 0.7485, 0.0832], ["Si", 0.5049, 0.9951, 0.0806], ["Si", 0.7519, 0.2493, 0.0808], ["Si", 0.5074, 0.498, 0.083], ["Si", 0.7492, 0.7476, 0.0806], ["Si", 0.1329, 0.3786, 0.0357], ["Si", 0.3789, 0.1217, 0.0398], ["Si", 0.1348, 0.8861, 0.0438], ["Si", 0.3831, 0.6254, 0.0443], ["Si", 0.6374, 0.3849, 0.039], ["Si", 0.8752, 0.1235, 0.0382], ["Si", 0.6275, 0.8702, 0.0359], ["Si", 0.8862, 0.6246, 0.0415], ["Si", 0.9865, 0.2638, 0.9969], ["Si", 0.279, 0.9717, 0.9969], ["Si", 0.9919, 0.781, 0.0059], ["Si", 0.2956, 0.4882, 0.9987], ["Si", 0.4937, 0.2674, 0.0036], ["Si", 0.774, 0.9757, 0.994], ["Si", 0.4799, 0.7547, 0.9971], ["Si", 0.7926, 0.4849, 0.9959], ["O", 0.8587, 0.0803, 0.6655], ["Zr", 0.7523, 0.9765, 0.6234], ["Zr", 0.708, 0.6311, 0.6607], ["O", 0.9599, 0.1986, 0.5209], ["Zn", 0.229, 0.6673, 0.6291], ["Zn", 0.4427, 0.7079, 0.6766], ["Zn", 0.9355, 0.9252, 0.8561], ["O", 0.2628, 0.2843, 0.9083], ["Zn", 0.0714, 0.1444, 0.8165], ["Zr", 0.9742, 0.736, 0.587], ["O", 0.714, 0.3669, 0.5381], ["O", 0.8853, 0.8735, 0.989], ["O", 0.5929, 0.6607, 0.874], ["O", 0.5408, 0.2045, 0.9625], ["O", 0.2607, 0.7841, 0.4616], ["O", 0.2139, 0.2599, 0.4611], ["O", 0.0683, 0.6835, 0.8897], ["O", 0.0382, 0.2318, 0.8705], ["O", 0.2358, 0.1306, 0.8494], ["Zr", 0.5618, 0.6313, 0.7602], ["O", 0.4876, 0.8633, 0.715], ["O", 0.8631, 0.8816, 0.5903], ["Zn", 0.3086, 0.7653, 0.825], ["Zn", 0.9616, 0.3804, 0.8837], ["O", 0.5471, 0.1358, 0.5178], ["Zr", 0.2412, 0.3348, 0.8431], ["Zn", 0.7154, 0.1146, 0.7052], ["Zr", 0.363, 0.2013, 0.5326], ["O", 0.3776, 0.6612, 0.7717], ["Zn", 0.6941, 0.5305, 0.9028], ["O", 0.8931, 0.6079, 0.5472], ["O", 0.7728, 0.0095, 0.5034], ["Zn", 0.5255, 0.9212, 0.7746], ["O", 0.0333, 0.4511, 0.9302], ["O", 0.0652, 0.7336, 0.9651], ["O", 0.2897, 0.5599, 0.9545], ["O", 0.2021, 0.8524, 0.7167], ["O", 0.3624, 0.3706, 0.7366], ["O", 0.467, 0.9662, 0.4531], ["Zr", 0.17, 0.8117, 0.9168], ["O", 0.5572, 0.6711, 0.6265], ["Zn", 0.7486, 0.3132, 0.6], ["O", 0.7019, 0.8427, 0.6647], ["Zn", 0.1652, 0.9469, 0.567], ["O", 0.322, 0.756, 0.8856], ["O", 0.0808, 0.462, 0.8333], ["O", 0.9636, 0.464, 0.4543], ["O", 0.7391, 0.1423, 0.5836], ["O", 0.2077, 0.3143, 0.5524], ["O", 0.5386, 0.4276, 0.9008], ["O", 0.6154, 0.4767, 0.7864], ["Zn", 0.2143, 0.912, 0.6579], ["O", 0.2443, 0.0575, 0.5178], ["O", 0.6809, 0.4672, 0.6172], ["Zn", 0.1039, 0.1424, 0.4876], ["O", 0.155, 0.2743, 0.7862], ["O", 0.5689, 0.9227, 0.5994], ["Zr", 0.7405, 0.08, 0.8088], ["Zn", 0.0567, 0.2397, 0.5671], ["O", 0.3701, 0.8551, 0.9852], ["O", 0.0796, 0.9509, 0.8903], ["O", 0.4146, 0.3058, 0.8197], ["O", 0.0455, 0.1938, 0.9579], ["O", 0.8759, 0.5797, 0.7915], ["O", 0.362, 0.9201, 0.8026], ["Zn", 0.5821, 0.6894, 0.4891], ["Zn", 0.9611, 0.6074, 0.9358], ["O", 0.0903, 0.5673, 0.6074], ["O", 0.8637, 0.6543, 0.63], ["Zn", 0.1835, 0.7265, 0.5127], ["O", 0.8806, 0.3409, 0.7664], ["O", 0.6217, 0.7803, 0.7902], ["O", 0.7435, 0.6788, 0.7236], ["Zn", 0.1954, 0.4686, 0.9156], ["Zn", 0.9222, 0.921, 0.5003], ["O", 0.7069, 0.9699, 0.8554], ["O", 0.0254, 0.0148, 0.458], ["O", 0.7189, 0.7363, 0.4587], ["Zn", 0.2266, 0.2478, 0.7312], ["Zr", 0.0074, 0.6423, 0.8316], ["Zn", 0.4952, 0.4935, 0.6085], ["Zn", 0.0468, 0.412, 0.7734], ["Zr", 0.4804, 0.2529, 0.7634], ["O", 0.609, 0.087, 0.6593], ["O", 0.2854, 0.6194, 0.6858], ["O", 0.4008, 0.3773, 0.6407], ["O", 0.4093, 0.3704, 0.5141], ["O", 0.6426, 0.2609, 0.7301], ["Zn", 0.401, 0.0697, 0.8366], ["O", 0.5759, 0.6055, 0.5443], ["O", 0.1227, 0.6252, 0.4259], ["Zn", 0.3623, 0.2119, 0.6419], ["Zn", 0.7362, 0.544, 0.5629], ["Zr", 0.1419, 0.1333, 0.9098], ["O", 0.3899, 0.3722, 0.9889], ["O", 0.3302, 0.0514, 0.6632], ["Zn", 0.6313, 0.0553, 0.9077], ["Zr", 0.4409, 0.6027, 0.9033], ["O", 0.4098, 0.1609, 0.5881], ["O", 0.5021, 0.1404, 0.882], ["Zn", 0.7745, 0.3626, 0.7178], ["O", 0.8779, 0.8727, 0.4255], ["O", 0.8439, 0.4835, 0.6858], ["Zr", 0.2136, 0.6807, 0.741], ["O", 0.144, 0.7261, 0.8012], ["Zn", 0.2131, 0.4851, 0.571], ["O", 0.2227, 0.9939, 0.9508], ["Zn", 0.7307, 0.8529, 0.7244], ["Zr", 0.7785, 0.4257, 0.809], ["Zn", 0.6944, 0.7829, 0.8458], ["O", 0.2948, 0.8234, 0.5497], ["O", 0.5374, 0.5354, 0.4592], ["O", 0.6204, 0.1193, 0.4211], ["O", 0.8253, 0.4773, 0.8662], ["O", 0.1585, 0.551, 0.5151], ["Zn", 0.5575, 0.3015, 0.8575], ["O", 0.7317, 0.0103, 0.9493], ["Zr", 0.4614, 0.7553, 0.5749], ["Zn", 0.3483, 0.9112, 0.4951], ["O", 0.8741, 0.3608, 0.987], ["Zn", 0.2533, 0.4212, 0.4907], ["O", 0.873, 0.7671, 0.8475], ["O", 0.5145, 0.8316, 0.5185], ["O", 0.7447, 0.0044, 0.7502], ["O", 0.0747, 0.5585, 0.7384], ["Zn", 0.9563, 0.4876, 0.6365], ["O", 0.3689, 0.8175, 0.6338], ["O", 0.3562, 0.128, 0.7449], ["O", 0.5427, 0.5728, 0.7013], ["O", 0.3677, 0.3924, 0.427], ["Zn", 0.9762, 0.5358, 0.5043], ["O", 0.1147, 0.2299, 0.6887], ["O", 0.5491, 0.0904, 0.7943], ["O", 0.5114, 0.6811, 0.9557], ["O", 0.7867, 0.5611, 0.9523], ["Zn", 0.4347, 0.27, 0.9226], ["O", 0.9409, 0.3169, 0.6144], ["O", 0.0963, 0.0888, 0.6015], ["Zn", 0.6034, 0.9709, 0.494], ["Zn", 0.5674, 0.4387, 0.511], ["O", 0.0409, 0.8308, 0.5322], ["O", 0.7111, 0.2566, 0.8298], ["Zn", 0.5657, 0.0879, 0.5746], ["Zr", 0.7758, 0.1949, 0.5152], ["O", 0.9269, 0.052, 0.8158], ["Zn", 0.3046, 0.9628, 0.7464], ["Zr", 0.4868, 0.9528, 0.6599], ["O", 0.3104, 0.4964, 0.8702], ["O", 0.7668, 0.2614, 0.459], ["Zn", 0.9001, 0.5925, 0.7325], ["Zn", 0.3886, 0.4637, 0.6899], ["O", 0.3505, 0.5948, 0.5877], ["Zr", 0.0086, 0.1711, 0.647], ["O", 0.1184, 0.8216, 0.6188]]}, "structure_after_r2scan": {"lattice_angstrom": [[10.88, 0.0, 0.0], [0.0, 10.88, 0.0], [0.0, 0.0, 32.951]], "sites_fractional": [["Si", 0.977, 0.975, 0.4125], ["Si", 0.2606, 0.2811, 0.4125], ["Si", 0.015, 0.5191, 0.4119], ["Si", 0.2224, 0.7296, 0.4158], ["Si", 0.5112, 0.0163, 0.4106], ["Si", 0.7221, 0.2214, 0.4144], ["Si", 0.4791, 0.4844, 0.4164], ["Si", 0.7637, 0.7714, 0.4147], ["Si", 0.1211, 0.3801, 0.37], ["Si", 0.3675, 0.1293, 0.3737], ["Si", 0.123, 0.8726, 0.3727], ["Si", 0.3753, 0.63, 0.3753], ["Si", 0.6209, 0.3736, 0.3752], ["Si", 0.8723, 0.1243, 0.3735], ["Si", 0.6242, 0.8763, 0.3714], ["Si", 0.8695, 0.627, 0.3733], ["Si", 0.9981, 0.2481, 0.3308], ["Si", 0.2476, 1.0, 0.3314], ["Si", 0.9972, 0.7483, 0.3305], ["Si", 0.2534, 0.5035, 0.3306], ["Si", 0.498, 0.2504, 0.3312], ["Si", 0.7504, 0.0002, 0.33], ["Si", 0.4995, 0.7494, 0.3311], ["Si", 0.7471, 0.4984, 0.332], ["Si", 0.125, 0.125, 0.2889], ["Si", 0.375, 0.375, 0.2889], ["Si", 0.125, 0.625, 0.2889], ["Si", 0.375, 0.875, 0.2889], ["Si", 0.625, 0.125, 0.2889], ["Si", 0.875, 0.375, 0.2889], ["Si", 0.625, 0.625, 0.2889], ["Si", 0.875, 0.875, 0.2889], ["Si", 0.0, 0.0, 0.2476], ["Si", 0.25, 0.25, 0.2476], ["Si", 0.0, 0.5, 0.2476], ["Si", 0.25, 0.75, 0.2476], ["Si", 0.5, 0.0, 0.2476], ["Si", 0.75, 0.25, 0.2476], ["Si", 0.5, 0.5, 0.2476], ["Si", 0.75, 0.75, 0.2476], ["Si", 0.125, 0.375, 0.2064], ["Si", 0.375, 0.125, 0.2064], ["Si", 0.125, 0.875, 0.2064], ["Si", 0.375, 0.625, 0.2064], ["Si", 0.625, 0.375, 0.2064], ["Si", 0.875, 0.125, 0.2064], ["Si", 0.625, 0.875, 0.2064], ["Si", 0.875, 0.625, 0.2064], ["Si", 0.0, 0.25, 0.1651], ["Si", 0.25, 0.0, 0.1651], ["Si", 0.0, 0.75, 0.1651], ["Si", 0.25, 0.5, 0.1651], ["Si", 0.5, 0.25, 0.1651], ["Si", 0.75, 0.0, 0.1651], ["Si", 0.5, 0.75, 0.1651], ["Si", 0.75, 0.5, 0.1651], ["Si", 0.125, 0.125, 0.1238], ["Si", 0.375, 0.375, 0.1238], ["Si", 0.125, 0.625, 0.1238], ["Si", 0.375, 0.875, 0.1238], ["Si", 0.625, 0.125, 0.1238], ["Si", 0.875, 0.375, 0.1238], ["Si", 0.625, 0.625, 0.1238], ["Si", 0.875, 0.875, 0.1238], ["Si", 0.9991, 0.0047, 0.0827], ["Si", 0.2473, 0.2488, 0.0803], ["Si", 0.0072, 0.4967, 0.0814], ["Si", 0.2505, 0.7482, 0.0832], ["Si", 0.5029, 0.9948, 0.0804], ["Si", 0.7513, 0.2492, 0.0812], ["Si", 0.5055, 0.4989, 0.083], ["Si", 0.7481, 0.7475, 0.0809], ["Si", 0.1288, 0.3769, 0.0352], ["Si", 0.373, 0.1188, 0.0395], ["Si", 0.1312, 0.8824, 0.0436], ["Si", 0.3801, 0.6242, 0.0434], ["Si", 0.6331, 0.3826, 0.0394], ["Si", 0.8734, 0.122, 0.0389], ["Si", 0.6245, 0.8675, 0.0361], ["Si", 0.8819, 0.623, 0.0413], ["Si", 0.9809, 0.262, 0.9973], ["Si", 0.2722, 0.9684, 0.9965], ["Si", 0.9863, 0.7795, 0.0059], ["Si", 0.2907, 0.4854, 0.9989], ["Si", 0.4884, 0.2653, 0.0046], ["Si", 0.7707, 0.9752, 0.9961], ["Si", 0.4763, 0.7534, 0.9965], ["Si", 0.7858, 0.4815, 0.9967], ["O", 0.8557, 0.0684, 0.6676], ["Zr", 0.7427, 0.9546, 0.6275], ["Zr", 0.7014, 0.6202, 0.6613], ["O", 0.9668, 0.2117, 0.5199], ["Zn", 0.2202, 0.6592, 0.6279], ["Zn", 0.4391, 0.7295, 0.6765], ["Zn", 0.9099, 0.9237, 0.8553], ["O", 0.2502, 0.2805, 0.9082], ["Zn", 0.0668, 0.1345, 0.8154], ["Zr", 0.9608, 0.7206, 0.5848], ["O", 0.699, 0.3494, 0.5387], ["O", 0.8818, 0.8738, 0.9885], ["O", 0.5799, 0.654, 0.8711], ["O", 0.5333, 0.2078, 0.9616], ["O", 0.2577, 0.7764, 0.4617], ["O", 0.2046, 0.2575, 0.4585], ["O", 0.0537, 0.6791, 0.8889], ["O", 0.0318, 0.2298, 0.8689], ["O", 0.2268, 0.1239, 0.8491], ["Zr", 0.5472, 0.6166, 0.7602], ["O", 0.4571, 0.8906, 0.708], ["O", 0.8457, 0.861, 0.5897], ["Zn", 0.2959, 0.7726, 0.823], ["Zn", 0.9522, 0.3767, 0.8831], ["O", 0.5168, 0.113, 0.5215], ["Zr", 0.23, 0.3296, 0.843], ["Zn", 0.7029, 0.0965, 0.706], ["Zr", 0.3546, 0.1833, 0.5434], ["O", 0.366, 0.6563, 0.7706], ["Zn", 0.6823, 0.5262, 0.9029], ["O", 0.8877, 0.5859, 0.5458], ["O", 0.7698, 0.0086, 0.5031], ["Zn", 0.5156, 0.9228, 0.7684], ["O", 0.0214, 0.4487, 0.9297], ["O", 0.0563, 0.7306, 0.9643], ["O", 0.2829, 0.5539, 0.9541], ["O", 0.1801, 0.8478, 0.7169], ["O", 0.3591, 0.3756, 0.7358], ["O", 0.4661, 0.9571, 0.4534], ["Zr", 0.1529, 0.8108, 0.9151], ["O", 0.5525, 0.6687, 0.6267], ["Zn", 0.7366, 0.2998, 0.6021], ["O", 0.722, 0.8185, 0.6679], ["Zn", 0.1498, 0.9327, 0.5658], ["O", 0.3062, 0.7538, 0.8836], ["O", 0.0724, 0.4563, 0.8326], ["O", 0.964, 0.4566, 0.4527], ["O", 0.7415, 0.1322, 0.5835], ["O", 0.2134, 0.2913, 0.5779], ["O", 0.5257, 0.4261, 0.9006], ["O", 0.6044, 0.4596, 0.7848], ["Zn", 0.1868, 0.8955, 0.6584], ["O", 0.2304, 0.0611, 0.5224], ["O", 0.6688, 0.4543, 0.6176], ["Zn", 0.1034, 0.1393, 0.4859], ["O", 0.1486, 0.2675, 0.7844], ["O", 0.5656, 0.9137, 0.6], ["Zr", 0.7314, 0.0744, 0.8084], ["Zn", 0.0505, 0.2325, 0.5689], ["O", 0.3714, 0.8591, 0.9853], ["O", 0.0595, 0.948, 0.8894], ["O", 0.4029, 0.2989, 0.8193], ["O", 0.0351, 0.1923, 0.9572], ["O", 0.8704, 0.5657, 0.7913], ["O", 0.3531, 0.9206, 0.7985], ["Zn", 0.5838, 0.676, 0.4906], ["Zn", 0.9494, 0.6039, 0.9366], ["O", 0.0842, 0.5545, 0.6069], ["O", 0.8527, 0.6327, 0.6271], ["Zn", 0.1796, 0.7122, 0.512], ["O", 0.8718, 0.3289, 0.7669], ["O", 0.6058, 0.7741, 0.7852], ["O", 0.7352, 0.6558, 0.7252], ["Zn", 0.184, 0.4644, 0.916], ["Zn", 0.9131, 0.9048, 0.4959], ["O", 0.7084, 0.9559, 0.8513], ["O", 0.0222, 0.0113, 0.4584], ["O", 0.7131, 0.7352, 0.4587], ["Zn", 0.22, 0.2528, 0.7285], ["Zr", 0.9989, 0.6385, 0.8306], ["Zn", 0.4869, 0.4907, 0.6093], ["Zn", 0.0373, 0.4041, 0.7739], ["Zr", 0.4721, 0.252, 0.7621], ["O", 0.6052, 0.0678, 0.6593], ["O", 0.2806, 0.6284, 0.6842], ["O", 0.3858, 0.3784, 0.6397], ["O", 0.3902, 0.3526, 0.5209], ["O", 0.6365, 0.2467, 0.73], ["Zn", 0.3941, 0.0666, 0.8352], ["O", 0.5707, 0.5904, 0.5452], ["O", 0.1211, 0.6208, 0.4258], ["Zn", 0.2825, 0.2355, 0.6361], ["Zn", 0.7309, 0.5271, 0.5635], ["Zr", 0.1297, 0.1288, 0.9093], ["O", 0.3854, 0.3691, 0.9879], ["O", 0.2712, 0.053, 0.6615], ["Zn", 0.6002, 0.0805, 0.9224], ["Zr", 0.4279, 0.6034, 0.902], ["O", 0.4106, 0.1266, 0.5995], ["O", 0.4887, 0.1382, 0.8837], ["Zn", 0.7686, 0.3475, 0.7178], ["O", 0.8765, 0.8687, 0.4276], ["O", 0.8377, 0.468, 0.6854], ["Zr", 0.2031, 0.6768, 0.74], ["O", 0.1337, 0.7227, 0.8002], ["Zn", 0.2144, 0.4722, 0.5726], ["O", 0.2125, 0.9878, 0.9502], ["Zn", 0.7307, 0.8304, 0.7287], ["Zr", 0.7681, 0.4156, 0.8092], ["Zn", 0.6815, 0.7755, 0.8423], ["O", 0.2885, 0.82, 0.547], ["O", 0.5262, 0.5239, 0.4618], ["O", 0.6165, 0.117, 0.4236], ["O", 0.8121, 0.4703, 0.8662], ["O", 0.163, 0.5309, 0.5155], ["Zn", 0.5454, 0.294, 0.8575], ["O", 0.7243, 0.0141, 0.9518], ["Zr", 0.4577, 0.7506, 0.5754], ["Zn", 0.3505, 0.8988, 0.495], ["O", 0.8672, 0.3579, 0.9871], ["Zn", 0.264, 0.4176, 0.4849], ["O", 0.8624, 0.7596, 0.8431], ["O", 0.517, 0.82, 0.5198], ["O", 0.7284, 0.9873, 0.751], ["O", 0.0694, 0.5491, 0.7375], ["Zn", 0.9513, 0.4737, 0.6361], ["O", 0.3593, 0.8254, 0.6305], ["O", 0.3495, 0.1307, 0.7407], ["O", 0.5269, 0.5804, 0.7006], ["O", 0.3592, 0.392, 0.4283], ["Zn", 0.9792, 0.5173, 0.504], ["O", 0.1276, 0.2511, 0.6789], ["O", 0.5385, 0.0885, 0.7936], ["O", 0.5024, 0.6823, 0.9538], ["O", 0.775, 0.5562, 0.9527], ["Zn", 0.4205, 0.2857, 0.9238], ["O", 0.9297, 0.3019, 0.6151], ["O", 0.0691, 0.0713, 0.5999], ["Zn", 0.6014, 0.9626, 0.4948], ["Zn", 0.5496, 0.4255, 0.5142], ["O", 0.0296, 0.8133, 0.5299], ["O", 0.7008, 0.2502, 0.8312], ["Zn", 0.5745, 0.0792, 0.5749], ["Zr", 0.7857, 0.1916, 0.5158], ["O", 0.9188, 0.0498, 0.8129], ["Zn", 0.2981, 0.963, 0.7398], ["Zr", 0.4412, 0.9888, 0.6495], ["O", 0.2992, 0.49, 0.8704], ["O", 0.7669, 0.2562, 0.4598], ["Zn", 0.8937, 0.5751, 0.7322], ["Zn", 0.3764, 0.4695, 0.688], ["O", 0.3443, 0.5947, 0.5871], ["Zr", 0.0025, 0.1594, 0.6473], ["O", 0.1059, 0.8074, 0.616]]}, "definitions": "The barrier for holes is the channel's valence edge less the insulator's, and that for electrons is the insulator's conduction edge less the channel's. By our own rule, the glass's valence edge passes over one filled level for every 20 anions, which in oxides usually puts it 0.2 to 0.7 eV under the highest, and with nitrogen can put it further. Its conduction edge passes over up to as many empty levels that are spread over fewer than ten atoms.", "run_times": ["r²SCAN and HSE06 on the channel's crystal in our DFT code (8 atoms): 26 s on 16 vCPUs (Intel Xeon).", "melt, quench and vibrations of the glass with PET-MAD, 6 runs (122 atoms): 2,888 to 3,012 s each on 4 vCPUs (AMD EPYC).", "r²SCAN relaxation of the glass in our DFT code, 6 runs (122 atoms): 126 to 508 s each on 16 vCPUs (AMD EPYC).", "levels of the glass in our DFT code, once with HSE06 and twice with dielectric-dependent PBE0, 6 runs (122 atoms): 383 to 909 s each on 16 vCPUs (AMD EPYC, Intel Xeon).", "melt and quench of the insulator on the channel with PET-MAD, 10 runs (242 atoms): 646 to 1,428 s each on 16 vCPUs (AMD EPYC, Intel Xeon).", "r²SCAN relaxation of the stack in our DFT code, 10 runs (242 atoms): 159 to 606 s each on 16 vCPUs (AMD EPYC, Intel Xeon)."]}